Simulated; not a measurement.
{"material": "amorphous As₁₉Ge₆Se₇₅", "family": "chalcogenide glasses", "design": {"Ge": 6, "As": 19, "Sb": 0, "Si": 0, "Ga": 0, "chalcogens": {"Se": 100}}, "nominal_atomic_percent": {"As": 19, "Ge": 6, "Se": 75.0}, "method": "A learned potential (a NEP fitted to r²SCAN-D3) cooled 16 melts of about 400 atoms from 1400 K at 0.5 K/ps in LAMMPS. The melts were cooled under 0.1 GPa, which was then released. The densities and neighbours are the potential's, at 300 K, over the 16 that stayed amorphous. The mean coordination counts an atom's neighbours, which lie within 1.18 times the sum of the covalent radii. The neighbours are counted in the same way. The rest are means over small cells, which the potential quenched faster. r²SCAN-D3 in the DFT code relaxed the atoms without spin, in a cell whose volume the potential had set, and HSE06 was run on the result. A gap lies between a cell's highest filled and lowest empty levels at Γ. The gap without tail states leaves about four orbitals per hundred atoms out of each band. The formation energy is from the elements' crystals, with no correction. The quench is many orders of magnitude faster than any real melt's, and the glass has no hydrogen or pores, so a deposited film may be denser or lighter. This composition may crystallise or unmix when it is really melted. In tests r²SCAN-D3 lowered the potential's resting cells by 20 to 75 meV/atom, so the potential's structures are approximate.", "check_against_measurements": {"summary": "This method's density was compared with 44 bulk chalcogenide glasses. It was 5% low on average and 12% low at worst, and a change between any two was off by 4.4% (root mean square). Between like glasses of one series it did no better than keeping the volume of an atom constant. The error follows the composition, for a reason that is unchecked. Ge–As–Se glasses with at most 25% Ge and at least 60% Se were 6 to 10% too light and GeS₂ 12%, while selenides with 33 to 40% Ge were within 2%, glasses with Ga within about 3%, and tellurides 0 to 5% too light. The number density is the same quantity over the known mean mass, so it has the same errors. No deposited film was compared, and nor was any gap, formation energy or coordination number.", "properties": {"density": {"bar": "met", "least_change_taken_as_resolved": "13%"}, "number density": {"bar": "met", "least_change_taken_as_resolved": "13%"}}}, "density_g_per_cm3": {"mean": 4.131, "standard_error": 0.006}, "atoms_per_nm3": {"mean": 31.967, "standard_error": 0.048}, "mean_coordination": {"mean": 2.313, "standard_error": 0.001}, "formation_energy_ev_per_atom": {"mean": -0.022, "standard_error": 0.004}, "r2scan_gap_ev": {"mean": 1.111, "standard_error": 0.126}, "r2scan_gap_without_tail_states_ev": {"mean": 1.628, "standard_error": 0.048}, "hse06_gap_ev": {"mean": 1.653, "standard_error": 0.148}, "hse06_gap_without_tail_states_ev": {"mean": 2.198, "standard_error": 0.057}, "each_glass_density_g_per_cm3": [4.132, 4.19, 4.131, 4.14, 4.137, 4.137, 4.161, 4.113, 4.124, 4.15, 4.112, 4.084, 4.112, 4.148, 4.109, 4.116], "neighbours": {"As": {"As": {"number": 0.01, "distance_angstrom": 2.482}, "Ge": {"number": 0.001, "distance_angstrom": 2.487}, "Se": {"number": 3.009, "distance_angstrom": 2.439}}, "Ge": {"As": {"number": 0.003, "distance_angstrom": 2.487}, "Se": {"number": 3.997, "distance_angstrom": 2.386}}, "Se": {"As": {"number": 0.762, "distance_angstrom": 2.439}, "Ge": {"number": 0.32, "distance_angstrom": 2.386}, "Se": {"number": 0.917, "distance_angstrom": 2.364}}}, "small_cells": {"asked": 6, "relaxed": 6, "with_hse06": 6, "whose_relaxation_ended_early": 0, "with_crystalline_order": 0}, "run_times": ["a learned potential's quench at 0.5 K/ps in LAMMPS, 4 melts to a run, 4 runs (400 atoms): 6,882 to 7,245 s each on 4 vCPUs (AMD EPYC).", "a learned potential's quench of 6 small cells in LAMMPS (83 atoms): 278 s on 4 vCPUs (AMD EPYC).", "r²SCAN-D3 relaxation, 6 runs (78 to 83 atoms): 254 to 652 s each on 16 vCPUs (AMD EPYC, Intel Xeon).", "r²SCAN-D3 single point, 6 runs (78 to 83 atoms): 10 to 30 s each on 16 vCPUs (AMD EPYC, Intel Xeon).", "HSE06 single point, 6 runs (78 to 83 atoms): 36 to 70 s each on 16 vCPUs (AMD EPYC, Intel Xeon)."]}